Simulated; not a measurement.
{"formula": "Sr2Pd2Sb", "space_group": "C2/c", "property": "orbital make-up of the electronic states", "method": {"name": "r²SCAN+rVV10, with Löwdin's projections of the states", "program": "our DFT code", "known_error": "In our tests on 61 crystals, our DFT code and VASP agreed within 0.05 eV on a centre and 1 point on a share nine times in ten, but another choice of orbitals often changes a share by 10 to 60% of itself, and typically moves a centre by 0.1 eV, or by 0.3 for an early metal's d and 0.7 for a metal's p."}, "notes": ["Our DFT code projects the states on free atoms' orbitals, made orthogonal by Löwdin's method, and our own script averages over energy, so counts and shares are approximate.", "A shell's centre is the mean energy of the middle 80% of its filled states, over all its element's atoms, and its marks are the means around their 10% and 90% points. Its count includes its share of the bonds, so a formally empty shell has one too.", "Energies are from the Fermi level, and states are counted down to −12 eV, or −17 for Sb 5s and Sb 5p. A shell may have gaps between its marks, so its centre is a mean and needn't be a level. Weight in a distant band can pull a mark far out, and the centre too.", "Densities of states are of both spins, and are converged to about 5%, except beside narrow peaks and in dips. Those at the Fermi level are averaged over about 0.1 eV, so beside a steep edge they take in its tail.", "The rest of the states lies in shells that aren't named, such as most elements' outer s, or in no orbital, as between the atoms. Most metals' empty p shells aren't projected on, so their neighbours' counts and shares take in part of that weight.", "The empty d shell of Sr is projected on for the shares, and not for the counts.", "The d shell of Sr is wide enough to take in part of the neighbours' states, so its weight at the Fermi level can be too high.", "These states are calculated without spin–orbit coupling, which would split Sb 5p."], "structure": {"cell": {"a": 10.147, "b": 5.891, "c": 8.494, "beta": 103.39}, "sites": [["Sr", "8f", 0.1492, 0.1449, 0.1508], ["Pd", "8f", 0.1306, 0.3748, 0.4931], ["Sb", "4e", 0, 0.6604, 0.25]], "relaxed_in": "r²SCAN+rVV10", "starting_structure": "a calculated one from the Alexandria database"}, "values": {"filled_shells": {"Pd 4d": {"electrons_per_atom": 9.6, "centre_eV": -2.73, "lower_mark_eV": -3.9, "upper_mark_eV": -1.6}, "Sb 5s": {"electrons_per_atom": 1.7, "centre_eV": -9.56, "lower_mark_eV": -10.0, "upper_mark_eV": -4.8}, "Sb 5p": {"electrons_per_atom": 4.2, "centre_eV": -2.83, "lower_mark_eV": -4.6, "upper_mark_eV": -0.4}}, "states_at_the_fermi_level_per_eV_per_atom": 0.4, "mean_states_per_eV_per_atom_in_ranges_from_the_fermi_level": {"−1.5 to 0 eV": 0.49, "−0.3 to 0 eV": 0.6, "0 to 0.3 eV": 0.33, "0 to 1.5 eV": 0.36}, "shares_at_the_fermi_level_percent": {"Sr 4d": 31, "Sb 5p": 28, "Pd 4d": 23, "Sb 5s": 1, "the rest": 17}, "states_at_the_fermi_level_per_eV_per_atom_of_its_element": {"Sr 4d": 0.32, "Pd 4d": 0.24, "Sb 5s": 0.023, "Sb 5p": 0.56}}, "ground_state": {"method": "r²SCAN+rVV10", "program": "our DFT code", "energy_above_hull_meV_per_atom": 57, "magnetic_order": "none"}, "notes_on_the_results": {"notes": ["Within 1.5 eV of the Fermi level the density of states, per eV and atom and averaged over about 0.1 eV, is highest (0.70) at −0.25 eV. It stays above half of that from −0.62 to +0.03 eV. Within 1.5 eV of the Fermi level it is lowest (0.13) at +0.75 eV."]}, "run_times": {"this_property": ["Our DFT code, r²SCAN+rVV10 single point with density of states, 2 runs (10 atoms, 245 k-points, 1,352-point k-mesh for the density of states): 45 to 99 s each on 16 vCPUs (AMD EPYC).", "Of these, the runs added for the analysis of the shells (methods run: r²SCAN+rVV10) used 12 vCPU-minutes.", "Of these, the runs added for the analysis of the Fermi level (methods run: r²SCAN+rVV10) used 26 vCPU-minutes.", "A calculation may also rest on runs that weren't added for it."]}}